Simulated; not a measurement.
{"formula": "Y6Mg5Zn", "space_group": "Cmmm", "property": "relaxed structure and formation energy", "method": {"name": "r²SCAN", "program": "dft", "known_error": "On alloys and other crystals with few anions or none in our tests, it missed measured formation enthalpies by 0.05 eV per atom and volumes by 1.5% on average. Its competing phases and elements may have used any of our builds. Put on one zero, their energies agreed within 0.13 meV per atom in nine of ten, but about one magnetic run in fifty ended in another state."}, "notes": ["A learned potential took the relaxation's first steps, and DFT finished it. No distortion of lower symmetry was looked for, except any that an order of spins or orbitals brings, so the crystal may be unstable against one.", "The hull is built from a list of measured and predicted phases of these elements, in the same method. Most of those were relaxed by a learned potential and then loosely by DFT, which in a few left the potential's cell as it was.", "In our tests the cohesive energies of 22 transition metals missed by 0.4 eV per atom on average, and a compound carries its elements' errors in proportion.", "The states at the Fermi level are averaged over about 0.1 eV.", "A label such as Y1 counts that element's sites, in the structure's order.", "The formation energy is relative to hcp Y (ferromagnetic in r²SCAN, unlike the real metal; the moments lower that metal by about 40 meV per Y atom), hcp Mg and hcp Zn.", "Our list of phases has no other structure of this formula, so none was compared."], "values": {"formation_energy_eV_per_atom": -0.144, "energy_above_hull_meV_per_atom": 14, "cohesive_energy_eV_per_atom": 3.04, "band_gap_eV": 0.0, "states_at_fermi_level_per_eV_per_atom": 1.11, "unenhanced_sommerfeld_coefficient_mJ_per_K2_per_mol_of_atoms": 2.62, "density_g_per_cm3": 3.71, "volume_Å3_per_atom": 26.84, "magnetic_order": "none", "dimensions_of_bonding": 3, "is_polar": false, "nearest_neighbours_Å": {"Y–Zn": 3.16, "Y–Mg": 3.22}, "neighbours": {"Y1": "2 Zn at 3.21 Å, 6 Mg (2 at 3.31, 2 at 3.32 and 2 at 3.36 Å) and 5 Y (1 at 3.60 and 4 at 3.70 Å)", "Y2": "1 Zn at 3.16 Å, 7 Mg at 3.22 to 3.34 Å and 3 Y (1 at 3.68 and 2 at 3.70 Å)", "Mg1": "8 Y (4 at 3.22 and 4 at 3.32 Å)", "Mg2": "8 Y (4 at 3.30, 2 at 3.34 and 2 at 3.36 Å) and 6 Mg (2 at 3.71, 2 at 3.78 and 2 at 3.80 Å)", "Mg3": "8 Y (2 at 3.23, 4 at 3.24 and 2 at 3.31 Å) and 2 Mg at 3.62 Å", "Zn": "8 Y (4 at 3.16 and 4 at 3.21 Å) [cube]"}, "shortest_distances_of_other_pairs_Å": {"Mg–Zn": 3.78}, "lowest_mixture_of_other_formulas": [{"formula": "YMg", "space_group": "Pm-3m", "share_of_atoms": 0.75, "formation_energy_eV_per_atom": -0.112, "structure_is_from": "the Materials Project"}, {"formula": "Y2Zn", "space_group": "Pnma", "share_of_atoms": 0.125, "formation_energy_eV_per_atom": -0.273, "structure_is_from": "OQMD"}, {"formula": "YMgZn", "space_group": "P-62m", "share_of_atoms": 0.125, "formation_energy_eV_per_atom": -0.317, "structure_is_from": "the Materials Project"}], "energy_above_that_mixture_meV_per_atom": 14}, "structure": {"cell": {"a": 5.324, "b": 16.002, "c": 7.56}, "sites": [["Y", "4k", 0, 0, 0.262], ["Y", "8n", 0, 0.3395, 0.2565], ["Mg", "2b", 0.5, 0, 0], ["Mg", "4i", 0, 0.1693, 0], ["Mg", "4j", 0, 0.1734, 0.5], ["Zn", "2c", 0.5, 0, 0.5]], "relaxed_in": "r²SCAN", "before_relaxation": {"source": "a calculated one from the Alexandria database", "space_group": "Cmmm", "cell": {"a": 5.321, "b": 15.99, "c": 7.52}, "sites": [["Y", "4k", 0, 0, 0.2608], ["Y", "8n", 0, 0.3387, 0.2556], ["Mg", "2b", 0.5, 0, 0], ["Mg", "4i", 0, 0.1687, 0], ["Mg", "4j", 0, 0.1725, 0.5], ["Zn", "2c", 0.5, 0, 0.5]]}}, "notes_on_the_results": {"notes": ["The relaxed crystal is itself among the listed phases, one from Alexandria.", "No lower state came from starting with parallel or opposed spins. The relaxation ended with a net 0.11 μB in its cell of 12 atoms, which counts as only a trace, so the final run had no spin."]}, "run_times": {"relaxation_and_ground_state": ["The learned potential PET-MAD, first guess at the structure, which DFT may not use (12 atoms): 11 s on 4 vCPUs (AMD EPYC).", "r²SCAN single point, 11 runs (12 atoms): from 11 s (120 k-points, light settings) to 44 s (120 k-points, spin-polarised, light settings) on 4 vCPUs, summing to 5.9 min.", "r²SCAN single point, 5 runs: from 10 s (12 atoms, 320 k-points) to 22 s (24 atoms, 60 k-points, spin-polarised, light settings) on 16 vCPUs (AMD EPYC), summing to 88 s.", "r²SCAN relaxation, 2 runs (12 atoms, 144 k-points, spin-polarised, 4 steps): 40 to 49 s each on 16 vCPUs (AMD EPYC).", "r²SCAN single point with band energies (12 atoms, 144 k-points, bands at 134 k-points): 13 s on 16 vCPUs (AMD EPYC).", "Together these used 75 vCPU-minutes."]}}